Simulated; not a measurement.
{"formula": "Ba5Sb3O", "space_group": "I4/mcm", "property": "band gap", "method": {"name": "HSE06, without phonons or spin–orbit coupling, but for the values that name the coupling", "program": "dft", "known_error": "We have no test on such magnets, and in our tests on 44 magnetic insulators of 3d metals HSE06 missed the measured gap by 0.7 eV on average."}, "notes": ["Whether the gap is direct is judged in the zone of the magnetic cell, which is twice as large as the crystal's primitive cell and folds its bands.", "That is with the moments along c, and is only an estimate, since a magnet's band edges may be other states in the two methods.", "The remaining notes are on the crystal's structure and ground state.", "r²SCAN+rVV10 can choose the wrong magnetic order, or give one to a crystal that really has none."], "caution": "The crystal's structure or ground state is in some doubt; see the notes after the results.", "values": {"band_gap_eV": 0.55, "gap_type": "indirect, but nearly direct", "least_direct_gap_eV": 0.57, "band_gap_with_spin_orbit_eV": 0.51, "sizes_of_the_largest_moments_within_atomic_spheres_μB": {"Sb": 0.22}}, "structure": {"cell": {"a": 9.148, "c": 15.835}, "sites": [["Ba", "4c", 0, 0, 0], ["Ba", "16l", 0.1528, 0.6528, 0.1529], ["Sb", "4a", 0, 0, 0.25], ["Sb", "8h", 0.3648, 0.8648, 0], ["O", "4b", 0, 0.5, 0.25]], "relaxed_in": "r²SCAN+rVV10", "starting_structure": "a calculated one from the Open Quantum Materials Database"}, "ground_state": {"method": "r²SCAN+rVV10", "program": "dft", "energy_above_hull_meV_per_atom": 15, "band_gap_eV": 0.39, "band_gap_with_spin_orbit_eV": 0.35, "magnetic_order": "antiferromagnetic"}, "notes_on_the_results": {"notes": ["The gap with spin–orbit coupling is HSE06's, less the 0.04 eV that the coupling takes from the gap in r²SCAN+rVV10 on this structure.", "The coupling changes the ground state's gap by at most a third, and on average narrows its direct gaps by under a third of the least one, so the bands are taken not to be inverted by it.", "The remaining notes are on the crystal's structure and ground state.", "The ground state's band edges weren't searched for again with spin–orbit coupling, so its gap with that may be too wide."]}, "run_times": {"this_property": ["HSE06 single point with band energies (36 atoms, 4 k-points, bands at 6 k-points, spin-polarised): 1.7 min on 32 vCPUs (AMD EPYC)."]}}